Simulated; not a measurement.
{"formula": "RbBSe3", "space_group": "P2_1/c", "property": "point defect", "of": {"defect": "Cl on Se's site", "site": ["Se", "4e", 0.0353, 0.6921, 0.8633]}, "method": {"name": "r²SCAN+rVV10 supercell at one k-point, searched from several starting structures in PBEsol, corrected for its size, and set against HSE06's band edges", "program": "VASP 6.6.1, with our DFT code for the band edges and the permittivity, and pydefect 0.10.1 for the correction", "known_error": "Twenty donors' levels were 0.15 eV from measured ones on average, but the seven deeper than 0.1 eV were 0.4 off and the worst 1.4, and localised holes were up to 0.8 eV too deep; formation energies were 0.5 eV off for Schottky and Frenkel pairs, nearly all in halides, and a like calculation of neutral oxygen vacancies was 0.8 eV off."}, "notes": ["Charges from +1 to −1 were calculated, in a supercell of 60 atoms whose images lie 10.6 Å apart. There, at one mean-value k-point, away from Γ, VASP relaxed 13 defect structures with PBEsol, and then, with r²SCAN+rVV10, the best at each charge that the defect held. A relaxation stops, often at its first step in the second functional, once it is predicted to gain under 4 meV more in the first or 8 meV in the second, and that gain is counted. One that runs out of steps may have up to 50 meV left. The size correction (after Kumagai and Oba) uses a static permittivity of 6.1 to 9.7 by axis. Of three sites it is on the one that is lowest at a charge of +1, by 0.29 and 0.37 eV in PBEsol. Its other charges were started only there, and on another site its levels may differ.", "Cl₂ is taken as no richer than at 1000 K and 1 bar, and all else is at 0 K.", "The remaining notes are on the crystal's structure and ground state.", "The gap in r²SCAN+rVV10 is typically 20 to 30% too narrow, by our tests."], "caution": "Some of these results are doubtful; see the notes after them.", "values": {"host_band_gap_eV": 2.5, "stable_charges": [1, 0, -1], "transition_levels": [{"charges": "+1/0", "above_valence_band_eV": null, "below_conduction_band_eV": null}, {"charges": "0/-1", "above_valence_band_eV": 1.35, "below_conduction_band_eV": 1.15, "kind": "hole localised at the defect"}], "formation_energy_with_fermi_level_at_valence_band_top_eV": {"+1": 0.58, "0": 1.4, "-1": 2.74}, "formation_energy_with_fermi_level_in_mid_gap_eV": 1.4, "growth_for_these_energies": {"favours_the_defect": "most", "chemical_potentials_from_elements_at_0_K_eV": {"Cl": -2.02, "Se": -0.13}, "in_equilibrium_with": ["solid Rb₂B₂Se₇ from the Materials Project", "solid Rb₄B₉Se₉ from the Materials Project", "solid RbCl from the Materials Project"]}, "unpaired_electrons": {"+1": 0, "0": 1, "-1": 0}, "capture_of_a_carrier": {"charge_before": 0, "captures": "electron", "zero_phonon_line_eV": 1.15, "relaxation_energy_eV": 0.71, "mean_phonon_energy_meV": 27, "huang_rhys_factor": 26.5, "classical_barrier_to_nonradiative_capture_eV": 0.07, "emission_peak_if_radiative_eV": null, "emission_width_at_300_K_eV": null}}, "structure": {"cell": {"a": 7.211, "b": 12.312, "c": 6.169, "beta": 105.11}, "sites": [["Rb", "4e", 0.2437, 0.0764, 0.2948], ["B", "4e", 0.1982, 0.7294, 0.1789], ["Se", "4e", 0.0353, 0.6921, 0.8633], ["Se", "4e", 0.2969, 0.5872, 0.3384], ["Se", "4e", 0.4427, 0.6805, 0.6767]], "relaxed_in": "r²SCAN+rVV10", "starting_structure": "a measured one from the Crystallography Open Database"}, "ground_state": {"method": "r²SCAN+rVV10", "program": "our DFT code", "energy_above_hull_meV_per_atom": 0, "magnetic_order": "none"}, "notes_on_the_results": {"notes": ["Aligned by the mean electrostatic potential, HSE06's valence-band top lies 0.33 eV below r²SCAN+rVV10's, and its conduction-band bottom 0.34 eV above r²SCAN+rVV10's, whose gap is 1.82 eV with the supercell's settings. Unless it is said below, a deep level stays put while those edges move, so its depth changes by that edge's shift.", "The level (+1/0) isn't settled, since if the localised hole comes out too deep, it comes out too near the valence band. The crossing (+1/−1) doesn't depend on that, and lies 1.08 eV above the valence-band top. At the level (0/−1) the hole is localised on a pair of Se that were 3.43 Å apart. Its energy is taken from the orbital that it empties, in the distorted cell with that orbital filled, since r²SCAN would spread it out, and moves with the valence-band top from r²SCAN to HSE06.", "At a charge of +1, it has 1 B at 1.87 Å, where Se had 2 B at 2.05 to 2.07 Å (of which 1 B is now 3.08 Å away), and lies 0.4 Å off the site. At a charge of −1, it has 1 B at 1.89 Å, where Se had 2 B at 2.05 to 2.07 Å (of which 1 B is now 3.36 Å away), and lies 0.4 Å off the site, and one Se atom has moved 1.0 Å off its site. At a charge of 0 the defect has the localised hole. It is shared by two Se, which close from 3.43 to 2.96 Å and hold 39% and 38% of its orbital. Another bond of 2.95 Å, between two Se, shortens by 0.37 Å.", "At a charge of 0 the defect can capture an electron from the conduction-band bottom, which frees 1.15 eV. The atoms then move, by 7.1 amu^½ Å in mass-weighted distance, and give 0.71 eV to phonons, so the emission peaks at 0.44 eV. Of that relaxation, 0.12 eV is the correction for the cell's size, mostly for the ions' polarisation beyond it. The motion and its forces are only those within the cell. By the forces that set off that motion, the phonons' mean energy is 27 meV, and so the Huang–Rhys factor is 27. That makes the band 0.32 eV wide at half its height in the cold, and 0.47 eV at 300 K. The two states' parabolas cross 0.07 eV up, which is the classical barrier to capture without light. Any error in HSE06's gap passes into these energies. Stiff modes rule the phonons' mean energy, so the Huang–Rhys factor is a lower bound. By these energies so much of what the capture frees goes to phonons that it would hardly give light, so its peak and width are only for information. The electron is taken from its band's edge, though by this method it first traps itself in this crystal, by 0.83 eV, which would lower the zero-phonon line by as much. In our tests in GaN, this method's emission peaks were 0.15 to 0.9 eV too low.", "These numbers aren't settled, and are only for information. Counted from the valence-band top, the runs put the level (+1/0) at 0.82 eV.", "The charge 0 is stable by only 0.27 eV, which is within this method's error, so it may not be stable at all. Only the nearest neighbours are listed, so longer bonds may be left out. HSE06 often makes so wide a gap too narrow, by a few tenths of an eV or, in the widest, by over 2 eV, so levels may lie further from one edge or both than is given, and one just inside the true gap may be missed. The edges' error also passes into the formation energies of charged states, and of those with a shallow or localised carrier."]}, "run_times": {"this_property": ["Our DFT code, r²SCAN single point (20 atoms, 18 k-points): 28 s on 4 vCPUs (AMD EPYC).", "Our DFT code, r²SCAN single point (20 atoms, 90 k-points): 13 s on 16 vCPUs (AMD EPYC).", "Our DFT code, r²SCAN single point with band energies, 3 runs (20 atoms, 18 k-points): from 12 s (bands at 24 k-points) to 17 s (bands at 60 k-points) on 16 vCPUs (AMD EPYC), summing to 42 s.", "Our DFT code, r²SCAN single point with band energies (20 atoms, 18 k-points, bands at 12 k-points): 42 s on 4 vCPUs (AMD EPYC).", "Our DFT code, HSE06 single point with band energies (20 atoms, 18 k-points, bands at 4 k-points): 1.8 min on 32 vCPUs (AMD EPYC).", "Our DFT code, r²SCAN single point with band energies (20 atoms, 40 k-points, bands at 4 k-points): 18 s on 4 vCPUs (AMD EPYC).", "Our DFT code, r²SCAN DFPT Γ-point phonons, permittivity and Born charges with their ground state (20 atoms, 40 k-points, further k-points of its own for the field's response): 3.2 min on 16 vCPUs (Intel Xeon).", "pydefect, finite-size charge corrections, 29 runs: 2 to 4 s each on 4 vCPUs (AMD EPYC), summing to 74 s.", "Its runs, timed or not, include those on the perfect crystal, and any on an element, but not those behind its hull of competing phases."]}}